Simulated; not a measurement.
{"formula": "BaLa2PdO5", "space_group": "P4/mbm", "property": "surface energy and band edges", "of": {"face": "(1 0 1)", "termination": "La, with 2 O at 0.30 Å beneath it as cut"}, "method": {"name": "r²SCAN on a slab, with HSE06 for the band edges that are marked so", "program": "dft", "known_error": "In our tests on ten faces, ionisation energies were on average 0.4 eV off in HSE06 and 0.8 in r²SCAN, and up to 1.1 and 1.7 too low (MgO), and seven faces' affinities 0.3 and 0.4 eV off on average, and up to 0.9 and 1.2; the surface energy is untested."}, "notes": ["The band edges are the crystal's own, and leave out the face's states in the gap.", "The cut breaks 12.8 La–O (2.34 to 2.67 Å), 9.6 Ba–O (2.97 to 3.02 Å) and 3.2 Pd–O (2.01 Å) bonds per nm², for the two new faces together.", "The slab is bare and stoichiometric. A learned potential (PET-OMat) chose its cut and starting positions, from which r²SCAN relaxed it, with its middle held. A reconstruction may have been missed.", "The remaining notes are on the crystal's structure and ground state.", "In our tests on compounds of Rh, Ir, Pd, Pt or Au with oxygen or a halogen, the gap in r²SCAN was typically 30 to 50% narrower than HSE06's, which may itself be too wide."], "structure": {"cell": {"a": 6.886, "c": 5.939}, "sites": [["Ba", "2a", 0, 0, 0], ["La", "4h", 0.1747, 0.6747, 0.5], ["Pd", "2d", 0, 0.5, 0], ["O", "2b", 0, 0, 0.5], ["O", "8k", 0.3581, 0.8581, 0.2448]], "relaxed_in": "r²SCAN", "starting_structure": "a calculated one from the Open Quantum Materials Database", "slab": {"atoms": 90, "thickness_A": 22.5, "surface_cell": {"a": 6.89, "b": 9.09, "gamma": 90.0}}}, "values": {"surface_energy_J_per_m2": 1.14, "ionisation_energy_eV": 3.84, "electron_affinity_eV": 1.05, "ionisation_energy_hse06_eV": 4.62, "electron_affinity_hse06_eV": 0.35, "gap_at_face_eV": 1.28, "empty_surface_states_below_conduction_bottom_eV": 1.51, "tensile_surface_stress_averaged_over_directions_N_per_m": 0.9, "outer_atoms_move_out_from_slab_middle_A": {"La": -0.11}}, "ground_state": {"method": "r²SCAN", "program": "dft", "energy_above_hull_meV_per_atom": 0, "magnetic_order": "none"}, "run_times": {"this_property": ["The learned potential PET-OMat, first guess at the structure, which DFT may not use (18 atoms): 9 s on 4 vCPUs (AMD EPYC).", "The learned potential PET-OMat, screening and relaxations of candidate slabs, 3 runs (at most 128 atoms): from 1.9 min (1 face) to 5.8 min (13 faces) on 16 vCPUs (Intel Xeon), summing to 10 min.", "r²SCAN relaxation in a fixed cell, 7 runs (cell with vacuum): from 26 s (36 atoms, 9 k-points, 6 steps) to 2.1 min (90 atoms, 6 k-points, 9 steps) on 16 vCPUs (AMD EPYC), summing to 6.7 min.", "r²SCAN relaxation in a fixed cell (54 atoms, 6 k-points, cell with vacuum, 7 steps): 97 s on 4 vCPUs (AMD EPYC 9R45).", "r²SCAN single point, 11 runs: from 14 s (18 atoms, 48 k-points) to 4.4 min (54 atoms, 9 k-points, cell with vacuum) on 4 vCPUs, summing to 13 min.", "r²SCAN single point, 4 runs (cell with vacuum): from 33 s (54 atoms, 12 k-points) to 95 s (90 atoms, 12 k-points) on 16 vCPUs (AMD EPYC), summing to 3.9 min.", "r²SCAN single point with band energies, 4 runs (cell with vacuum): from 76 s (54 atoms, 12 k-points, bands at 22 k-points) to 3.2 min (90 atoms, 12 k-points, bands at 18 k-points) on 16 vCPUs (AMD EPYC), summing to 8.0 min.", "r²SCAN single point with band energies, 2 runs (18 atoms, 36 k-points, bands at 1 k-point): 11 to 12 s each on 4 vCPUs (AMD EPYC).", "HSE06 single point with band energies (18 atoms, 36 k-points, bands at 4 k-points): 34 s on 16 vCPUs (AMD EPYC).", "HSE06 single point, 4 runs (cell with vacuum): from 7.9 min (36 atoms, 6 k-points) to 1.8 h (54 atoms, 4 k-points) on 16 vCPUs (AMD EPYC), summing to 2.7 h.", "Together these used 52 vCPU-hours.", "These runs were for 4 cuts of its faces together."]}}